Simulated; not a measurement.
{"formula": "CsMo4O4(P3O10)(P2O7)2", "space_group": "P-1", "property": "Bader charges", "method": {"name": "r²SCAN+U (U = 2.7 eV on Mo), with Bader's analysis of the density", "program": "our DFT code", "known_error": "In our tests on over 100 crystals, our DFT code's and VASP's mean charges of an element differed by 0.01 e in the median, and by about 0.3 e at most, in perchlorates, where our DFT code's match a calculation with all the electrons."}, "notes": ["Sites are numbered by element in the order of the structure's list, and are given only where an element's atoms differ by 0.05 e or more.", "A Bader charge is not an oxidation state: in a salt it's usually smaller, and in an alloy it also counts how the atoms share the space.", "Our own script averages the atoms' charges, and gives any maximum of the density on a bond between two like atoms of a non-metal or metalloid to those atoms.", "The remaining notes are on the crystal's structure and ground state.", "The gap in r²SCAN+U may be too narrow, but a U on Mo or W can also open a gap in a crystal that is really a metal.", "r²SCAN+U can choose the wrong magnetic order, or give one to a crystal that really has none.", "A U can give moments to a compound with one d electron that really has none, as it does the metal SrVO₃, and VO₂, whose ions really pair."], "caution": "The crystal's structure or ground state is in some doubt; see the notes after the results.", "structure": {"cell": {"a": 9.525, "b": 10.787, "c": 12.585, "alpha": 94.43, "beta": 102.72, "gamma": 103.69}, "sites": [["Cs", "2i", 0.019, 0.217, 0.2665], ["Mo", "2i", 0.2546, 0.4837, 0.6193], ["Mo", "2i", 0.2703, 0.4825, 0.1021], ["Mo", "2i", 0.2716, 0.0201, 0.5922], ["Mo", "2i", 0.2734, 0.0086, 0.0949], ["P", "2i", 0.0421, 0.5868, 0.2532], ["P", "2i", 0.0575, 0.689, 0.0444], ["P", "2i", 0.0884, 0.699, 0.4746], ["P", "2i", 0.3735, 0.0557, 0.8588], ["P", "2i", 0.3874, 0.0695, 0.3614], ["P", "2i", 0.4237, 0.2849, 0.757], ["P", "2i", 0.4545, 0.2842, 0.2364], ["O", "2i", 0.0035, 0.6683, 0.1558], ["O", "2i", 0.0794, 0.3315, 0.5389], ["O", "2i", 0.0838, 0.3316, 0.0465], ["O", "2i", 0.0966, 0.4936, 0.7244], ["O", "2i", 0.1173, 0.0658, 0.5958], ["O", "2i", 0.1197, 0.6993, 0.3541], ["O", "2i", 0.1338, 0.0778, 0.0946], ["O", "2i", 0.145, 0.5925, 0.0255], ["O", "2i", 0.1497, 0.8248, 0.0552], ["O", "2i", 0.1504, 0.5147, 0.2308], ["O", "2i", 0.1612, 0.8311, 0.5362], ["O", "2i", 0.1529, 0.5964, 0.526], ["O", "2i", 0.2729, 0.0108, 0.934], ["O", "2i", 0.285, 0.0567, 0.4389], ["O", "2i", 0.3038, 0.9711, 0.7471], ["O", "2i", 0.3081, 0.9805, 0.2538], ["O", "2i", 0.3225, 0.3735, 0.7342], ["O", "2i", 0.3533, 0.3735, 0.212], ["O", "2i", 0.3515, 0.4548, 0.0027], ["O", "2i", 0.358, 0.1985, 0.8415], ["O", "2i", 0.3664, 0.4569, 0.5416], ["O", "2i", 0.3824, 0.6448, 0.721], ["O", "2i", 0.3993, 0.2151, 0.3337], ["O", "2i", 0.418, 0.1932, 0.6563], ["O", "2i", 0.416, 0.6453, 0.1878], ["O", "2i", 0.4345, 0.1808, 0.1413], ["O", "2i", 0.4599, 0.9441, 0.5908], ["O", "2i", 0.4645, 0.9356, 0.0976]], "relaxed_in": "r²SCAN+U (U = 2.7 eV on Mo)", "starting_structure": "a calculated one from the Materials Project"}, "values": {"mean_charges_e": {"Cs": 0.94, "Mo": 2.71, "P": 3.9, "O": -1.4}, "charges_of_unlike_sites_e": {"O1": -1.59, "O2": -1.47, "O3": -1.47, "O4": -1.53, "O5": -0.77, "O6": -1.59, "O7": -0.8, "O8": -1.48, "O9": -1.48, "O10": -1.53, "O11": -1.5, "O12": -1.49, "O13": -1.47, "O14": -1.47, "O15": -1.47, "O16": -1.46, "O17": -1.47, "O18": -1.48, "O19": -0.72, "O20": -1.59, "O21": -0.73, "O22": -1.47, "O23": -1.6, "O24": -1.46, "O25": -1.47, "O26": -1.47, "O27": -1.52, "O28": -1.51}, "mean_basin_volumes_Å3": {"Cs": 37.7, "Mo": 9.8, "P": 2.8, "O": 16.5}}, "ground_state": {"method": "r²SCAN+U", "program": "our DFT code", "energy_above_hull_meV_per_atom": 0, "magnetic_order": "antiferromagnetic", "kind_of_order_is_decided_in_this_method": false}, "notes_on_the_results": {"notes": ["The basins leave out 8% of the cell, where the density is under 0.001 electrons per bohr³.", "The remaining notes are on the crystal's structure and ground state.", "The magnetic order is undecided, since the lowest states are too close to rank with confidence.", "The gap depends on the order: in r²SCAN+U and on the same k-points, another state, with a net moment of 1.0 μB per formula unit, has a gap that is 0.06 eV narrower."]}, "run_times": {"this_property": ["Our DFT code, r²SCAN+U single point with Bader charges (80 atoms, 40 k-points, spin-polarised): 30 min on 16 vCPUs (Intel Xeon)."]}}